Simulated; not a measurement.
{"film": "amorphous In–Ga oxide (In:Ga = 1:5)", "defect": "an oxygen vacancy", "method": "Plane-wave PAW DFT in VASP 6.6.1, with the potentials In_d, Ga_d_GW, Zn, O and H, at 450 eV, in a periodic amorphous cell of about 72 metal atoms, made self-consistent at the one k-point (¼, ¼, ¼). Each run begins with a rough one in PBEsol, which in a charged cell gives a BRMIX warning, as it starts from neutral atoms. Every run is a single point at a structure that r²SCAN relaxed in our DFT code, in a cell that a learned potential had quenched. A defect's structure is a minimum from a search about one site. It needn't be the lowest there, nor its charge the stable one. The cell has one defect for about 100 O, and a uniform background cancels any charge. Its O are matched to the perfect film's by the least movement, which also names any vacant site, and a distance from the defect is from the nearest of that site and its H. The O K edge is the absorption of X-rays by one O's 1s electron, in the dipole approximation, as the mean of three polarisations. The cell is made self-consistent, without spin, with a whole 1s electron or half of one taken from that O and from the cell, in the meta-GGA r²SCAN or LAK. With that density held, the empty levels are found at four special k-points. A line's energy is its level, plus the cost in total energy of the whole hole in the same functional, plus one constant for each method, which puts crystalline ZnO's highest peak at 537.6 eV, the median of seven published spectra, which span 1.1 eV. Lines are Gaussians, 1 eV wide at half height, and there are no vibrations or excitations of a second electron. Everything is for 528 to 548 eV. The edge is where the cross-section first reaches 0.25 Mb, the mean energy is weighted by it, and a peak is a maximum that stands out by 3% of the highest. An initial-state shift is the depth of r²SCAN's 1s level with no hole, less the mean in the perfect cell. For that, the levels of the half of the atoms that lie furthest from the defect are aligned with the perfect cell's. The O is the hydroxyl's, or at a vacancy the one within 4 Å whose level the vacancy changes most, up or down. It's compared with the O at the same site of the perfect film. A film's spectrum would be the mean over all its O. The initial-state shifts aren't corrected for the charged defect's periodic images or background. In, Ga and Zn count as bonded to O within 2.65, 2.35 and 2.5 Å, and to H within 2.45, 2.2 and 2.25, and H to O within 1.3.", "film's_making": "The film is modelled by 8 cubic, periodic and stoichiometric cells of 180 atoms, with no surface and no hydrogen of their own. A learned potential cooled each from a melt, at 10 K/ps from 1,900 to 700 K, at no pressure. r²SCAN relaxed the cells to zero pressure, though a cube keeps a shear stress of about 1 GPa, and aged them: it put a vacancy (neutral, and +2) or a proton at each O, or a hydride beside each metal atom, relaxed, undid that and relaxed again, and kept any form that was over 0.04 eV lower with no O–O or metal–metal bond. A wider search can still find lower ones. A sputtered or ALD film isn't made so, and its structure may differ.", "known_errors": "At three sites in r²SCAN with a whole hole, a 3×3×3 mesh in place of the four k-points changed the cross-section by 1% on average, and moved the edge and peaks by at most 0.1 eV, though a faint peak can come or go. No larger cell was tried, and no second code has repeated a spectrum.", "lab_check": "Six measured peaks of crystalline β-Ga₂O₃, In₂O₃ and Mg(OH)₂ were compared with our nearest ones. On the scale that we had fixed beforehand, from the highest peaks of ZnO and MgO, r²SCAN's with a whole hole were 1.0 eV off on average, or 30% of the peaks' spacing, which misses our bar of 15%. That matched different peaks of MgO, so after seeing the spectra we set the scale here on ZnO alone. On it the miss is 0.5 eV (15%) with a whole hole in either functional, which is no fresh test. Half a hole does as well on the oxides, but gives no separate first peak in the hydroxide. The heights weren't checked, and we found no measured spectrum of a film like these or of a defect.", "series": "O K edges: oxygen vacancies in amorphous In–Ga oxide (In:Ga = 1:5)", "cell": {"name": "cell 2, site 177", "atoms_with_no_defect": "In12 Ga60 O108", "side_Å": 12.98, "film's_density_g/cm³": 5.5}, "charge": "+2", "metals_about_the_vacant_site_in_the_perfect_film": "InGa2", "atoms_within_4_Å_of_the_defect_or_described_below,_by_their_numbers_in_this_cell,_xyz_in_Å": "the vacant site: 0.00 0.00 0.00; Ga 65: -1.97 -0.05 -0.01; O 142: -1.33 1.46 0.95; O 136: -1.39 -1.27 -1.15; In 4: 0.76 1.63 1.57; Ga 27: 1.97 -1.46 0.42; O 130: 2.60 -0.12 -0.75; O 171: 2.13 0.01 1.79; O 99: 0.73 -2.37 1.51; O 116: -2.11 -1.17 1.62; O 121: 1.80 2.66 0.08; O 80: 1.74 -2.62 -1.08; O 89: 0.38 2.03 -2.66; O 114: -3.03 1.14 -0.97; Ga 49: -0.82 -2.23 2.43; O 103: -0.23 0.99 3.27; Ga 39: 1.83 2.67 -1.77; Ga 46: -1.84 1.80 2.80; Ga 13: -1.86 -2.88 -1.79; Ga 59: 0.57 0.67 -3.87", "about_this_form": ["This form is a minimum in r²SCAN, but not in HSE06. Relaxing it in HSE06 in our DFT code led to another structure, with a move of 1.0 Å and a formation energy about 0.4 eV lower. All values here, HSE06's included, are at r²SCAN's structure.", "A wider search in r²SCAN has since found a lower form at this site and charge.", "The film doesn't go back once this defect is undone, so its changes include a lasting rearrangement."], "O": "atom 136", "is": "the most changed O within 4 Å", "neighbours_(and_how_many_O_each_metal_has)": "Ga at 1.77 Å (4 O), Ga at 1.80 Å (4 O)", "from_the_defect_Å": 2.2, "in_the_perfect_film": "Ga at 1.85 Å (4 O), Ga at 1.92 Å (5 O), Ga at 1.94 Å (4 O)", "moved_from_there_Å": 1.4, "initial-state_shift_in_r²SCAN_eV": -0.71, "of_which_the_change_from_the_perfect_film_eV": -0.92, "absorption_in_the_perfect_film": {"cross-section_in_Mb_at_every_0.5_eV_from_528_eV": {"r²SCAN, whole hole": "0.00 0.00 0.00 0.00 0.00 0.00 0.00 0.01 0.04 0.12 0.28 0.59 1.17 1.57 1.31 0.90 0.76 0.72 0.71 0.72 0.68 0.64 0.65 0.61 0.57 0.59 0.54 0.48 0.50 0.53 0.52 0.50 0.46 0.45 0.49 0.53 0.50 0.45 0.40 0.33 0.29", "r²SCAN, half a hole": "0.00 0.00 0.00 0.00 0.00 0.00 0.00 0.02 0.05 0.11 0.20 0.39 0.80 1.22 1.29 1.11 0.97 0.93 0.91 0.91 0.87 0.82 0.76 0.73 0.76 0.72 0.64 0.63 0.66 0.65 0.63 0.59 0.56 0.59 0.65 0.64 0.60 0.55 0.45 0.38 0.37", "LAK, whole hole": "0.00 0.00 0.00 0.00 0.00 0.00 0.00 0.01 0.05 0.14 0.31 0.64 1.19 1.50 1.25 0.87 0.72 0.69 0.70 0.69 0.63 0.60 0.63 0.58 0.54 0.57 0.53 0.47 0.47 0.50 0.51 0.50 0.46 0.45 0.49 0.53 0.49 0.44 0.38 0.31 0.28"}, "peaks_in_eV_(and_Mb)": {"r²SCAN, whole hole": "534.5 (1.58), 542.6 (0.53), 545.5 (0.53)", "r²SCAN, half a hole": "534.8 (1.31), 545.2 (0.65)", "LAK, whole hole": "534.5 (1.50), 542.9 (0.51), 545.5 (0.53)"}, "edge_eV": {"r²SCAN, whole hole": 532.94, "r²SCAN, half a hole": 533.2, "LAK, whole hole": 532.85}, "mean_energy_eV": {"r²SCAN, whole hole": 539.12, "r²SCAN, half a hole": 539.58, "LAK, whole hole": 539.09}}, "absorption_with_the_defect": {"cross-section_in_Mb_at_every_0.5_eV_from_528_eV": {"r²SCAN, whole hole": "0.00 0.00 0.00 0.00 0.01 0.06 0.17 0.31 0.52 0.73 0.95 0.91 0.64 0.50 0.54 0.67 0.77 0.75 0.69 0.68 0.64 0.55 0.50 0.51 0.52 0.50 0.51 0.56 0.54 0.46 0.42 0.44 0.45 0.41 0.36 0.37 0.37 0.35 0.35 0.37 0.36", "r²SCAN, half a hole": "0.00 0.00 0.00 0.00 0.02 0.07 0.15 0.28 0.40 0.58 0.82 0.86 0.67 0.59 0.70 0.85 0.91 0.85 0.78 0.80 0.75 0.65 0.63 0.63 0.61 0.62 0.69 0.72 0.64 0.55 0.54 0.57 0.53 0.47 0.47 0.46 0.42 0.40 0.41 0.40 0.40", "LAK, whole hole": "0.00 0.00 0.00 0.00 0.02 0.09 0.19 0.33 0.57 0.79 0.97 0.83 0.58 0.51 0.56 0.70 0.79 0.74 0.65 0.63 0.60 0.52 0.49 0.50 0.51 0.48 0.48 0.51 0.51 0.44 0.40 0.41 0.43 0.40 0.36 0.36 0.36 0.34 0.34 0.36 0.35"}, "peaks_in_eV_(and_Mb)": {"r²SCAN, whole hole": "533.2 (0.98), 536.1 (0.78), 541.6 (0.56), 543.9 (0.45)", "r²SCAN, half a hole": "533.3 (0.88), 536.0 (0.91), 541.4 (0.72), 543.5 (0.57)", "LAK, whole hole": "533.0 (0.97), 536.0 (0.79), 541.7 (0.52)"}, "edge_eV": {"r²SCAN, whole hole": 531.3, "r²SCAN, half a hole": 531.39, "LAK, whole hole": 531.26}, "mean_energy_eV": {"r²SCAN, whole hole": 538.56, "r²SCAN, half a hole": 538.92, "LAK, whole hole": 538.45}}, "change_from_the_perfect_film_eV": {"edge": {"r²SCAN, whole hole": -1.63, "r²SCAN, half a hole": -1.81, "LAK, whole hole": -1.59}, "mean energy": {"r²SCAN, whole hole": -0.56, "r²SCAN, half a hole": -0.66, "LAK, whole hole": -0.64}}, "run_times": ["r²SCAN ground state, with core levels and field gradients, in VASP, 2 runs (179 to 180 atoms): 622 to 658 s each on 16 vCPUs (Intel Xeon).", "r²SCAN single point with a core hole, and its absorption at that density, in VASP, 2 runs (179 to 180 atoms): 1,539 to 2,014 s each on 16 vCPUs (AMD EPYC).", "r²SCAN single point with half a core hole, and its absorption at that density, in VASP, 2 runs (179 to 180 atoms): 2,625 to 2,824 s each on 16 vCPUs (AMD EPYC, Intel Xeon).", "LAK single point with a core hole, and its absorption at that density, in VASP, 2 runs (179 to 180 atoms): 2,589 to 5,666 s each on 16 vCPUs (AMD EPYC, Intel Xeon).", "LAK ground state, with core levels and field gradients, in VASP, 2 runs (179 to 180 atoms): 694 to 851 s each on 16 vCPUs (AMD EPYC, Intel Xeon)."]}